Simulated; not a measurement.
{"property": "formation energy and charge levels of a defect in a 2D semiconductor or insulator", "host": "monolayer arsenene (buckled honeycomb)", "formula": "As", "defect": "an adatom of Sb", "symbol": "Sb_ad", "series": ["Adatoms on monolayer arsenene, with what is put in changing", "Monolayers with Sb as an adatom, with the host changing"], "method": "Plane-wave PAW DFT in our DFT code, on a free-standing monolayer that repeats only in its plane, with no symmetry and no vibrations. r²SCAN+rVV10 made 107 rough relaxations in a cell of 32 sites at one k-point, from different sites, remade bonds, random moves and net spins, and from the lowest neutral shapes among 120 relaxations in a learned potential. The search had no starts from the learned potential PET-MAD. In 3,051 other cases its starts gave a neutral form over 0.1 eV (4% of a typical gap) below the other first starts' in 1.0%, and such a form of another defect in 2.4%. That test covered only neutral states. r²SCAN+rVV10 relaxed the lowest few at each charge in the main cell of 72 sites at Γ, and HSE06, which has no dispersion here, relaxed the lowest few of those, and each charge's shape at the next. r²SCAN+rVV10 also tried HSE06's lowest. rev-vdW-DF2 relaxed only r²SCAN+rVV10's lowest, or failing that HSE06's. Each of these three functionals has its own lattice, which is held. Forces were brought under 0.025 eV/Å. The charges from −2 to +2 were tried. The screened hybrid is a single point on HSE06's structure. It is r²SCAN with a share of exact exchange that follows the sheet's calculated screening, from 8% at short range to 100% at long range. Spin–orbit coupling is only in the values that name it, which are single points with any moment along the normal. Each listed charge's lowest state in the main cell was tested by our DFT code's search for lower electronic states. A charged cell is corrected to a lone defect by our own form of the dielectric-slab correction (after Komsa and others, Phys. Rev. X 4, 031044), with r²SCAN+rVV10's static polarisabilities and the far atoms' potentials. The large cell has 162 sites.", "lab_check_and_known_error": "This kind missed its lab check for levels, sites and ionisation energies, and passed it for the type of doping. The levels were measured by tunnelling in Mo and W dichalcogenides on substrates, while these sheets are free, and are themselves uncertain by 0.1 to 0.35 eV. With spin–orbit shifts added, HSE06's one-electron levels missed 21 measured depths by 0.30 eV on average (14% of the gap, against a mark of 10%), mostly by being shallower, and ordered 87% of clearly different pairs rightly. Its charge transition levels missed 12 by 0.29 eV (15%), the screened hybrid's by 0.27 (14%), and both ordered only 55% rightly. HSE06 had the measured type of doping in 24 of 26 cases, and the site, shape or spin in 10 of 14, some of them measured on thicker crystals, and two hosts' ionisation energies missed by 3% on average. Before doubtful measurements were set aside those were 25 of 29, 10 of 15 and, for three hosts, 6%. No formation energy was checked against a measurement. In r²SCAN+rVV10, and mostly in Mo and W dichalcogenides, a cell about twice as large moved formation energies and levels by 0.02 eV on average (under 1% of the mean energy or gap), though a shallow carrier's can move by 0.2. In that functional VASP repeated 49 formation energies to 0.02 eV on average (0.7% of their mean size), and 99 levels to under 0.01 eV (0.3% of the gap). In 59 cases from across this kind, a search with three times the starts found an HSE06 state that was over 0.1 eV lower (4% of a typical gap) at 10 of 195 charges, by up to 0.85 eV, though at none in a Mo or W dichalcogenide.", "definitions": "A defect counts as named while its guests stay near their sites and no other atom leaves its own by most of a bond. Other defects of the same atoms, such as swaps, weren't searched in full. Charge transition levels are thermodynamic, between the lowest shapes and spins found at each charge, and include the weakly screened energy of charging a sheet in vacuum. Of the band gaps, only the screened hybrid's and G₀W₀'s have that energy too, so a level just beyond another method's edge (a negative depth) can be inside a free sheet's gap. The screened hybrid's depths can be a few tenths of an eV too large, as its gap is mostly wider than G₀W₀'s and lacks spin–orbit coupling. A substrate or a dielectric would narrow the gap, and make donors and acceptors shallower. A carrier spreads over the cell if its mean weight on the outer half of the atoms is over 60% of that on all. A charge that is only such a carrier isn't counted, and a method that doesn't hold a charge has no value for its levels. A defect that is positive at mid-gap acts as a donor, and one that is negative as an acceptor, while a neutral one may still be a deep trap. There two charges are given where a level lies within 0.1 eV, and a neutral defect's spread carrier counts as given up. The screening length is 2π times the in-plane polarisability. One-electron levels are Kohn–Sham eigenvalues above that method's valence band, aligned by the far atoms with no charge correction. They're among the ten bands on either side of the last filled one, less those that spread over the cell. Without spin or spin–orbit coupling each holds two electrons. HSE06's solid reservoirs have r²SCAN+rVV10's cells, which are scaled to its own minimum unless they hold layers, chains or molecules. In a limit that is rich in one of the host's elements, the monolayer sets the other's, and no further compound is considered. A method in which the monolayer is unstable against its elements has no such limits. Heights count from the bent sheet, and nearest atoms are in Å from the defect's middle, with z along the normal. Moments are Hirshfeld's. A small v is a vacancy.", "notes": ["Sb_ad(+1) is counted, in r²SCAN+rVV10 and the runs that start from it, with a net spin of 2 μB and another shape. There: One Sb lies 2.11 Å beyond the sheet's outer plane of atoms, in line with a site of As along the normal, with 1 As at 2.61 Å. The sheet bends by 0.5 Å across the cell.", "Sb_ad(+1) has another spin within 0.05 eV in HSE06, so its spin is undecided.", "Sb_ad(+1) bends or strains the whole cell, so its energy depends on the cell's size.", "Sb_ad(-1) bends or strains the whole cell, so its energy depends on the cell's size.", "In HSE06 the level to the charge +2 lies well inside the valence band, and isn't listed.", "In r²SCAN+rVV10 the level to the charge -2 lies well inside the conduction band, and isn't listed."], "host_values": {"lattice_constants_Å": {"HSE06": [3.566], "r²SCAN+rVV10": [3.562], "rev-vdW-DF2": [3.593]}, "bonds_in_HSE06_Å": {"As–As": [2.47]}, "band_gap_eV": {"HSE06": 2.27, "screened hybrid": 3.08, "r²SCAN+rVV10": 1.92, "rev-vdW-DF2": 1.56, "r²SCAN+rVV10 with spin–orbit coupling": 1.8, "G₀W₀ from r²SCAN, on HSE06's structure": 3.05}, "valence_band_from_the_vacuum_eV": {"HSE06": -5.86, "screened hybrid": -6.29, "r²SCAN+rVV10": -5.67, "rev-vdW-DF2": -5.49, "r²SCAN+rVV10 with spin–orbit coupling": -5.54}, "static_screening_length_in_r²SCAN+rVV10_Å": 25.6}, "formation_energy_when_neutral_eV": {"caution": "Some of these results are doubtful; see the notes after them.", "from solid Sb (R-3m)": {"HSE06": 1.61, "r²SCAN+rVV10": 1.72, "rev-vdW-DF2": 1.58, "r²SCAN+rVV10 in the large cell": 1.79}, "notes_on_the_results": {"caution": ["The defect overlaps its images, so this value depends on the cell's size. In r²SCAN+rVV10 it moves by +0.14 eV from Γ to the zone's boundary. In HSE06 the neutral adatom has moved one of the sheet's atoms 1.5 Å off its site, so this isn't a plain adatom's value. The defect bends or strains the whole cell, so its energies depend on the cell's size, and a substrate would change them."]}}, "energy_released_as_the_free_neutral_atom_joins_the_sheet_eV": {"HSE06": 0.89, "r²SCAN+rVV10": 1.07, "rev-vdW-DF2": 1.35, "r²SCAN+rVV10 in the large cell": 1.0}, "charge_with_the_Fermi_level_at_mid_gap": {"HSE06": "0", "screened hybrid": "0", "r²SCAN+rVV10": "0", "rev-vdW-DF2": "0"}, "charges_stable_within_the_gap": {"HSE06": [1, 0, -1], "screened hybrid": [1, 0, -1]}, "charge_transition_levels": [{"transition": "(+1/0)", "caution": "Some of these results are doubtful; see the notes after them.", "from_the_vacuum_eV": {"HSE06": -5.61, "screened hybrid": -5.72, "r²SCAN+rVV10": -5.6, "rev-vdW-DF2": -5.76, "r²SCAN+rVV10 with spin–orbit coupling": -5.61, "r²SCAN+rVV10 in the large cell": -5.54}, "above_the_valence_band_eV": {"HSE06": 0.25, "screened hybrid": 0.57, "r²SCAN+rVV10": 0.07, "rev-vdW-DF2": -0.27, "r²SCAN+rVV10 with spin–orbit coupling": -0.06, "r²SCAN+rVV10 in the large cell": 0.13}, "below_the_conduction_band_eV": {"HSE06": 2.03, "screened hybrid": 2.51, "r²SCAN+rVV10": 1.85, "rev-vdW-DF2": 1.84, "r²SCAN+rVV10 with spin–orbit coupling": 1.86, "r²SCAN+rVV10 in the large cell": 1.79}, "notes_on_the_results": {"caution": ["The defect overlaps its images, so this value depends on the cell's size. In r²SCAN+rVV10 it moves by +0.12 eV from Γ to the zone's boundary. In HSE06 the neutral adatom has moved one of the sheet's atoms 1.5 Å off its site, so this level may join two forms. At the charge +1, r²SCAN+rVV10 has another shape or spin than HSE06, and rev-vdW-DF2 starts from that."]}}, {"transition": "(0/-1)", "caution": "Some of these results are doubtful; see the notes after them.", "from_the_vacuum_eV": {"HSE06": -4.08, "screened hybrid": -4.09, "r²SCAN+rVV10": -4.12, "rev-vdW-DF2": -4.23, "r²SCAN+rVV10 with spin–orbit coupling": -4.12, "r²SCAN+rVV10 in the large cell": -4.1}, "above_the_valence_band_eV": {"HSE06": 1.77, "screened hybrid": 2.2, "r²SCAN+rVV10": 1.55, "rev-vdW-DF2": 1.26, "r²SCAN+rVV10 with spin–orbit coupling": 1.43, "r²SCAN+rVV10 in the large cell": 1.57}, "below_the_conduction_band_eV": {"HSE06": 0.5, "screened hybrid": 0.88, "r²SCAN+rVV10": 0.37, "rev-vdW-DF2": 0.31, "r²SCAN+rVV10 with spin–orbit coupling": 0.37, "r²SCAN+rVV10 in the large cell": 0.35}, "notes_on_the_results": {"caution": ["In HSE06 the neutral adatom has moved one of the sheet's atoms 1.5 Å off its site, so this isn't a plain adatom's value."]}}], "agreement_of_the_methods": "HSE06, r²SCAN+rVV10 and rev-vdW-DF2 agree on the sign of the formation energy from the elements, and span 0.14 eV, or 8% of the largest. HSE06, screened hybrid, r²SCAN+rVV10 and rev-vdW-DF2 agree on its charge at mid-gap. From the vacuum, the 4 functionals' (+1/0) levels span 0.16 eV, or 7% of HSE06's gap. From the vacuum, the 4 functionals' (0/-1) levels span 0.15 eV, or 7% of HSE06's gap.", "states": [{"charge": 1, "method": "HSE06", "net_spin_μB": 0, "structure": "One Sb lies 1.87 Å beyond the sheet's outer plane of atoms, bridging two atoms, with 2 As at 2.66 Å. The sheet bends by 0.6 Å across the cell.", "Bader_charges_e": ["Sb +0.31"], "one_electron_levels_in_the_gap_eV": {"HSE06": ["0.36: filled, 54% on Sb, 46% on As", "1.61: empty, 85% on As, 15% on Sb", "1.69: empty, 75% on As, 25% on Sb"], "r²SCAN+rVV10 with spin–orbit coupling": ["0.65: empty", "0.94: empty", "1.27: empty", "1.39: empty"]}, "charge_correction_eV": 0.75, "nearest_atoms": ["Sb 0.00 0.00 2.16", "As -1.59 -0.08 0.03", "As 1.60 -0.08 0.04", "As 0.01 3.04 0.25", "As 0.01 -3.18 0.20", "As 0.01 -1.28 -1.40"], "next_states_found": [{"higher_by_eV": {"HSE06": 0.04}, "net_spin_μB": 2, "structure": "One Sb lies 2.15 Å beyond the sheet's outer plane of atoms, in line with a site of As along the normal, with 1 As at 2.62 Å. The sheet bends by 0.4 Å across the cell."}, {"higher_by_eV": {"HSE06": 0.28}, "net_spin_μB": 0, "structure": "One As lies 1.00 Å outwards and 0.86 Å sideways from a site of As, with 2 As at 2.46 and 2.50 Å and 1 Sb at 2.65 Å. From it, that site's other neighbours are 1 As at 3.83 Å. One Sb lies 1.32 Å beyond the sheet's outer plane of atoms, with 4 As at 2.65 (×2), 2.72 and 3.08 Å. The sheet bends by 0.9 Å across the cell."}]}, {"charge": 0, "method": "HSE06", "net_spin_μB": 1, "structure": "One As lies 0.97 Å outwards and 1.18 Å sideways from a site of As, with 2 As at 2.48 Å and 1 Sb at 2.61 Å. From it, that site's other neighbours are 1 As at 3.67 Å. One Sb lies 1.72 Å outwards and 1.31 Å sideways from a site of As, with 2 As at 2.61 Å. The sheet bends by 0.9 Å across the cell.", "largest_moments_μB": ["Sb 0.72"], "Bader_charges_e": ["As -0.15", "Sb +0.33"], "one_electron_levels_in_the_gap_eV": {"HSE06": ["1.43: down, empty, 53% on Sb, 47% on As"], "r²SCAN+rVV10 with spin–orbit coupling": ["0.96: empty"]}, "nearest_atoms": ["As 1.06 0.61 2.45", "Sb -1.09 -0.64 3.23", "As 1.77 -0.88 0.60", "As 0.12 1.98 0.61", "As -1.76 -1.01 0.74", "As 3.94 0.08 1.28", "As 2.03 3.38 1.29", "As -1.99 -3.35 1.42", "As -3.91 -0.04 1.43", "As 1.85 -3.13 1.65", "As -1.79 3.18 1.67"], "next_states_found": [{"higher_by_eV": {"HSE06": 0.47}, "net_spin_μB": 1, "structure": "One Sb lies 2.16 Å beyond the sheet's outer plane of atoms, leaning from its nearest atom, with 1 As at 2.53 Å. The sheet bends by 0.2 Å across the cell."}]}, {"charge": -1, "method": "HSE06", "net_spin_μB": 0, "structure": "One As lies 0.91 Å outwards and 1.16 Å sideways from a site of As, with 2 As at 2.48 Å and 1 Sb at 2.58 Å. From it, that site's other neighbours are 1 As at 3.52 Å. One Sb lies 1.82 Å outwards and 1.23 Å sideways from a site of As, with 2 As at 2.58 Å. The sheet bends by 1.0 Å across the cell.", "Bader_charges_e": ["As -0.15", "Sb +0.03"], "one_electron_levels_in_the_gap_eV": {"HSE06": ["0.03: filled, 99% on As", "1.16: filled, 57% on Sb, 43% on As"], "r²SCAN+rVV10 with spin–orbit coupling": ["0.97 (×2): filled"]}, "charge_correction_eV": 0.75, "nearest_atoms": ["As 1.02 0.59 2.39", "Sb -1.04 -0.61 3.38", "As 0.09 1.98 0.56", "As 1.76 -0.90 0.56", "As -1.75 -1.01 0.92", "As 2.00 3.36 1.25", "As 3.90 0.06 1.25", "As -2.03 -3.36 1.50", "As -3.93 -0.08 1.50", "As 1.81 -3.10 1.70", "As -1.78 3.13 1.70"], "next_states_found": [{"higher_by_eV": {"HSE06": 0.44}, "net_spin_μB": 0, "structure": "One As lies 0.22 Å outwards and 1.24 Å sideways from a site of As, with 3 As at 2.42, 2.51 and 2.54 Å. One As lies 1.28 Å inwards and 0.16 Å sideways from a site of As, with 2 As at 2.45 and 2.48 Å and 1 Sb at 2.59 Å. One Sb lies 1.24 Å outwards and 0.69 Å sideways from a site of As, with 2 As at 2.59 and 2.65 Å. Those two sites are 2.47 Å apart. Of the host's atoms, these have drawn apart: As–As from 2.47 to 3.59 Å. The sheet bends by 0.4 Å across the cell."}]}], "lowest_neutral_shapes_of_the_search": [{"method": "r²SCAN+rVV10, roughly, in the small cell", "above_the_lowest_eV": 0.0, "net_spin_μB": 1, "structure": "One As lies 0.91 Å outwards and 1.13 Å sideways from a site of As, with 2 As at 2.47 and 2.49 Å and 1 Sb at 2.61 Å. From it, that site's other neighbours are 1 As at 3.63 Å. One Sb lies 1.62 Å outwards and 1.38 Å sideways from a site of As, with 2 As at 2.62 Å. The sheet bends by 0.4 Å across the cell."}, {"method": "r²SCAN+rVV10, roughly, in the small cell", "above_the_lowest_eV": 0.12, "net_spin_μB": 1, "structure": "One Sb lies 2.14 Å beyond the sheet's outer plane of atoms, leaning from its nearest atom, with 1 As at 2.53 Å. The sheet bends by 0.1 Å across the cell."}, {"method": "r²SCAN+rVV10, roughly, in the small cell", "above_the_lowest_eV": 0.26, "net_spin_μB": 1, "structure": "One As lies 0.05 Å outwards and 0.99 Å sideways from a site of As, with 4 As at 2.45, 2.51, 2.71 and 2.81 Å. One Sb lies 1.77 Å beyond the sheet's outer plane of atoms, bridging two atoms, with 2 As at 2.60 and 2.74 Å. Of the host's atoms, these have drawn apart: As–As from 2.47 to 3.41 Å. The sheet bends by 0.2 Å across the cell."}, {"method": "r²SCAN+rVV10, roughly, in the small cell", "above_the_lowest_eV": 0.32, "net_spin_μB": 3, "structure": "One Sb lies 2.28 Å beyond the sheet's outer plane of atoms, in a hollow, with 3 As at 3.06 Å."}], "run_times": ["r²SCAN+rVV10 single point in our DFT code (32 atoms): 14 s on 4 vCPUs (AMD EPYC).", "r²SCAN+rVV10 rough relaxations of the search, up to eight in turn, in our DFT code, 21 runs (33 atoms): 73 to 2,514 s each on 4 vCPUs (AMD EPYC 9755).", "relaxations with a learned potential, and not DFT (33 atoms): 2 s on one shared H100.", "r²SCAN+rVV10 single point in our DFT code, 6 runs (72 to 73 atoms): 25 to 94 s each on 16 vCPUs (AMD EPYC, AMD EPYC 9755, Intel Xeon).", "r²SCAN+rVV10 relaxation in our DFT code, 16 runs (73 atoms): 104 to 477 s each on 16 vCPUs (AMD EPYC 9755, Intel Xeon 6975P-C).", "HSE06 single point in our DFT code (72 atoms): 18 s on one H200.", "HSE06 relaxation in our DFT code, 11 runs (73 atoms): 10 to 31 s each on one H100.", "HSE06 search for a lower electronic state in our DFT code, 5 runs (73 atoms): 22 to 29 s each on one H100.", "r²SCAN+rVV10 search for a lower electronic state in our DFT code, 5 runs (73 atoms): 119 to 276 s each on 16 vCPUs (AMD EPYC 9755, Intel Xeon 6975P-C).", "screened hybrid single point in our DFT code (72 atoms): 23 s on one H200.", "screened hybrid single point with a search for a lower electronic state in our DFT code, 4 runs (73 atoms): 36 to 64 s each on one H100.", "rev-vdW-DF2 single point in our DFT code (72 atoms): 17 s on 16 vCPUs (AMD EPYC).", "rev-vdW-DF2 relaxation with a search for a lower electronic state in our DFT code, 4 runs (73 atoms): 84 to 229 s each on 16 vCPUs (AMD EPYC 9755, Intel Xeon 6975P-C).", "r²SCAN+rVV10 spin–orbit single point in our DFT code (72 atoms): 10 s on one H200.", "r²SCAN+rVV10 spin–orbit single point with a search for a lower electronic state in our DFT code, 4 runs (73 atoms): 12 to 30 s each on one H100.", "r²SCAN+rVV10 single point in our DFT code (162 atoms): 10 s on one H200.", "r²SCAN+rVV10 relaxation in our DFT code, 4 runs (163 atoms): 28 to 73 s each on one H100."]}